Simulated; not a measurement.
{"formula": "Gd2ZrO5", "space_group": "Cmcm", "property": "magnetic ground state among collinear orders", "method": {"name": "r²SCAN", "program": "dft", "known_error": "On compounds whose moments are Gd's in our tests, it told rightly whether a magnet has a net moment or is an antiferromagnet in 74 of 88, and gave a net moment to 14 of the 68 antiferromagnets."}, "notes": ["The moments are spins alone, and a site's is that within a sphere whose radius is about 0.4 of its atom's shortest bond.", "The gap in r²SCAN is typically 20 to 30% too narrow, by our tests."], "caution": "Some of these results are doubtful; see the notes after them.", "structure": {"cell": {"a": 4.134, "b": 11.406, "c": 10.973}, "sites": [["Gd", "8f", 0, 0.1397, 0.0674], ["Zr", "4c", 0, 0.8252, 0.25], ["O", "4c", 0, 0.2672, 0.25], ["O", "8f", 0, 0.049, 0.6193], ["O", "8f", 0, 0.2884, 0.5884]], "relaxed_in": "r²SCAN", "starting_structure": "a calculated one, made by putting other elements into a structure from the Materials Project or the Crystallography Open Database and relaxing it with the learned potential PET-OMat"}, "values": {"magnetic_order": "antiferromagnetic", "kind_of_order_is_decided_in_this_method": true, "net_moment_μB_per_formula_unit": 0.0, "site_moments_μB": {"Gd": [6.83, -6.83]}, "list_of_orders": [{"order": "the ground state's order (spins opposed in all of the Gd–Gd pairs at 3.51 Å, all at 3.58 Å, all at 4.01 Å and none at 4.13 Å)", "energy_meV_per_magnetic_atom": -3.6}, {"order": "spins opposed in all of the Gd–Gd pairs at 3.51 Å, all at 3.58 Å, none at 4.01 Å and none at 4.13 Å", "energy_meV_per_magnetic_atom": -3.5}, {"order": "spins opposed in all of the Gd–Gd pairs at 3.51 Å, half at 3.58 Å, all at 4.01 Å and all at 4.13 Å", "energy_meV_per_magnetic_atom": -3.2}, {"order": "spins opposed in all of the Gd–Gd pairs at 3.51 Å, half at 3.58 Å, none at 4.01 Å and all at 4.13 Å", "energy_meV_per_magnetic_atom": -3.1}, {"order": "parallel spins", "energy_meV_per_magnetic_atom": 0}]}, "ground_state": {"method": "r²SCAN", "program": "dft", "energy_above_hull_meV_per_atom": 54}, "notes_on_the_results": {"notes": ["By their coarse meshes of k-points, the list's energies can be several meV off.", "Learned potentials relaxed some other structures of this formula and put them higher, and DFT didn't calculate them, so one may still be lower.", "Spins are opposed in all of the Gd–Gd pairs at 3.51 Å and in all at 3.58 Å. The spins form alternating (001) layers, 1.5 to 4.0 Å apart.", "This is the lowest state found from 13 collinear starts. The list's distances and energies, per Gd, are from rougher runs with fewer k-points, on the structure relaxed from parallel spins. With the full k-points, and relaxed only where that promised a gain, this state lies 3.6 meV per Gd below parallel spins. The list leaves out further states, from −2.0 up."]}}